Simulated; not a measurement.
{"formula": "Al3Ge", "space_group": "Pm-3m", "property": "optical response and colour of a metal", "method": {"name": "r²SCAN", "program": "dft", "known_error": "In our tests on 21 metals, its reflectance near 633 nm missed the measured one by 4 percentage points in the median, but by 19 to 28 in copper, TiN and AuAl₂, and in an earlier test by 38 in VN."}, "notes": ["The spectrum is that of independent particles, without local fields or spin–orbit coupling. The free electrons' damping isn't calculated, but taken as 0.1 eV. The transitions between bands are smeared by 0.1 eV, and their lifetimes, which would smooth peaks and dips, are left out.", "A reflectance is a flat surface's at normal incidence, and the colour is that of its mirror reflection in daylight. They and ε are means over polarisations. The film is free-standing and has that mean ε, and the sunlight is AM1.5G. The sphere is far smaller than the wavelength, and a value for a range is a mean over photon energy.", "The lowest plasmon is taken as the first energy at which ε₁ rises through zero with an ε₂ under 2, or under 5 if that zero is sharp. The strongest peak of energy loss can lie far higher. Over 8 eV ε₁ often grazes zero, so the plasmon can be many eV wide, and another zero could have counted. Its energy hasn't been tested against measurement."], "structure": {"cell": {"a": 4.044}, "sites": [["Al", "3c", 0, 0.5, 0.5], ["Ge", "1a", 0, 0, 0]], "relaxed_in": "r²SCAN", "starting_structure": "a calculated one from the Alexandria database"}, "values": {"unscreened_plasma_energy_of_free_electrons_eV": 12.52, "lowest_plasmon_eV": 16.53, "interband_onset_eV": null, "reflectance_percent": {"450 nm": 91, "550 nm": 92, "633 nm": 92, "650 nm": 92}, "permittivity_at_633_nm": {"ε1": -65, "ε2": 23}, "interband_ε2": {"0.5 eV": 43, "0.75 eV": 73, "1 eV": 49, "1.25 eV": 56, "1.5 eV": 66, "2 eV": 19, "3 eV": 6.8, "5 eV": 1.5}, "plasmonic_quality_−ε1/ε2_at_633_nm": 2.9, "colour_CIELAB": {"L*": 97, "a*": 0, "b*": 1, "C*": 1}, "sunlight_absorbed_by_an_opaque_piece_percent": 9, "daylight_through_a_10_nm_film_percent": 7, "absorption_of_a_small_sphere_in_water_um2_per_um3": {"400 to 700 nm": 2.2, "700 to 1350 nm": 0.77}, "mean_interband_ε2_from_800_to_2500_nm": 58}, "ground_state": {"method": "r²SCAN", "program": "dft", "energy_above_hull_meV_per_atom": 170, "magnetic_order": "none"}, "notes_on_the_results": {"notes": ["With the transitions between bands, the lowest plasmon lies at 16.53 eV, where the mean ε₁ rises through zero and ε₂, with the free electrons' part, is 0.05.", "Up to 8 eV, the mean ε₂ of the transitions between bands has local peaks of 77 at 0.7 eV and 65 at 1.4 eV. It is already over 1 at 0.3 eV, the lowest energy that is looked at, so no onset is given. A clear window, in which it stays under 1 just above the plasmon, is looked for only where the plasmon lies under 5 eV.", "The absorption of a small sphere of it in water has no strong, clear peak between 0.5 and 5 eV, but rises to 20 μm² per μm³ by 5 eV. The sphere's plasmon needs ε₁ near −3.5 and a small ε₂.", "The remaining notes are on the crystal's structure and ground state.", "Another structure of this formula, one from the Materials Project in space group I4/mmm, lies 5 meV per atom below the crystal."]}, "run_times": {"this_property": ["r²SCAN single point with independent-particle optics (4 atoms, 864 k-points, 21 empty bands): 25 s on 4 vCPUs (AMD EPYC)."]}}